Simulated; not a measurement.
{"formula": "Mo2Zn2Al7", "space_group": "C2/m", "property": "plasma frequency and Fermi velocity", "method": {"name": "r²SCAN", "program": "The DFT code and BoltzTraP2 26.3.1", "known_error": "In our tests on 28 metals, its plasma frequencies missed the measured ones by 13% in the median and were mostly too high, most of all in the magnets Fe and FeSn, at 1.7 and 2.6 times the measured."}, "notes": ["BoltzTraP2 interpolated the bands from 329 irreducible k-points. The sums over the Fermi surface are at 300 K, without spin–orbit coupling. The plasma frequency is Drude's, unscreened. All electrons are taken to have one mean free path λ, which isn't calculated. Correlations that make electrons heavier are left out."], "structure": {"cell": {"a": 6.688, "b": 8.314, "c": 6.601, "beta": 110.25}, "sites": [["Mo", "4i", 0.3992, 0, 0.7005], ["Zn", "4g", 0, 0.2718, 0], ["Al", "2c", 0, 0, 0.5], ["Al", "4i", 0.1951, 0, 0.9762], ["Al", "8j", 0.1997, 0.3055, 0.6588]], "relaxed_in": "r²SCAN", "starting_structure": "a calculated one from the Alexandria database"}, "values": {"plasma_frequency_eV": 3.27, "rms_fermi_velocity_1e5_m_per_s": 4.07, "resistivity_times_mean_free_path_1e-16_ohm_m2": 21.7, "lowest_plasma_frequency_eV": 2.39, "highest_plasma_frequency_eV": 4.02, "resistivity_times_mean_free_path_along_best_axis_1e-16_ohm_m2": 15.3, "resistivity_times_mean_free_path_along_worst_axis_1e-16_ohm_m2": 35.9}, "ground_state": {"method": "r²SCAN", "program": "dft", "energy_above_hull_meV_per_atom": 79, "magnetic_order": "none"}, "notes_on_the_results": {"notes": ["The plasma frequency is 4.02 eV at 10° from [101], 3.19 along b and 2.39 at 10° from [10−1], with a root mean square of 3.27. On their own k-mesh, these sums have 0.39 states per eV and atom at the Fermi level.", "The resistivity times λ is 15.3 × 10⁻¹⁶ Ω m² at 3° from [101], 22.2 along b and 35.9 at 4° from [10−1], with a harmonic mean of 21.7."]}, "run_times": {"this_property": ["r²SCAN single point with band energies, 3 runs (11 atoms, 288 k-points): from 7 s (bands at 320 k-points) to 14 s (bands at 130 k-points) on 16 vCPUs (AMD EPYC), summing to 30 s.", "BoltzTraP2, band interpolation and Boltzmann transport, 2 runs (11 atoms, 5 bands): 5 s (130 irreducible k-points) and 6 s (329 irreducible k-points) on 4 vCPUs (AMD EPYC).", "Together these used 8.7 vCPU-minutes."]}}